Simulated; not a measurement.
{"formula": "BiCmO3", "space_group": "C2/m", "property": "refractive index and optical absorption", "method": {"name": "r²SCAN by independent particles, moved to HSE06's gap, without excitons, local fields, phonons or spin–orbit coupling", "program": "dft", "known_error": "We have no test on magnets, and in our tests on 54 other crystals with direct gaps over 1.2 eV, it missed the refractive index measured below the gap by 3% on average."}, "notes": ["In a magnet one shift for all transitions is crude, and those within an ion's own shell, which colour many such crystals, are missing. If p, d or f levels of Bi and Cm form a band edge, spin–orbit coupling mixes them, which can brighten a weak or forbidden transition, though not one that parity forbids, and can shrink the spread between polarisations. r²SCAN misplaces the f levels of Cm, so the transitions from or to them are unreliable.", "The onsets share the error of HSE06's gap. We have no test on such magnets, and in our tests on four magnetic dioxides of actinides HSE06 missed the measured gap by 0.3 eV on average.", "Coordinates of k are in the reciprocal axes of the conventional cell.", "The remaining notes are on the crystal's structure and ground state.", "Nearly all the compounds of Cm from which the hull is built are copies of like elements' compounds, so a missing competing phase is likelier than usual.", "The gap in r²SCAN is typically 20 to 30% too narrow, by our tests.", "With spin–orbit coupling a gap in r²SCAN is usually too narrow, so it needn't be nearer the real one than the gap without.", "r²SCAN can choose the wrong magnetic order, or give one to a crystal that really has none."], "caution": "Some of these results are doubtful; see the notes after them.", "structure": {"cell": {"a": 13.807, "b": 3.776, "c": 6.861, "beta": 118.7}, "sites": [["Bi", "4i", 0.1182, 0, 0.4568], ["Cm", "4i", 0.3668, 0, 0.029], ["O", "4i", 0.0615, 0, 0.7148], ["O", "4i", 0.2403, 0, 0.1724], ["O", "4i", 0.4261, 0, 0.752]], "relaxed_in": "r²SCAN", "starting_structure": "a guess, made by putting other elements into another crystal's structure, with its cell estimated from like compounds, by learned potentials and a fit to DFT's volumes"}, "values": {"refractive_index_at_long_wavelengths": 2.29, "electronic_permittivity": 5.26, "refractive_index_at_589_nm": 2.38, "refractive_index_at_589_nm_by_polarisation": {"at 13° from a": 2.34, "at 15° from c": 2.38, "along b": 2.41}, "birefringence_at_long_wavelengths": 0.057, "birefringence_at_589_nm": 0.068, "abbe_number": 20, "onset_of_direct_absorption_at_1_per_μm_eV": 3.26, "onset_above_band_gap_eV": 0.32, "onset_of_direct_absorption_at_10_per_μm_eV": 4.34, "direct_absorption_at_589_nm_per_μm": 0, "efficiency_of_an_ideal_solar_cell_0.5_μm_thick_by_direct_absorption_percent": 2.5}, "ground_state": {"method": "r²SCAN", "program": "dft", "energy_above_hull_meV_per_atom": 0, "magnetic_order": "antiferromagnetic"}, "notes_on_the_results": {"notes": ["Every transition is moved up by 1.08 eV, which makes the least direct gap 3.07 eV, as in HSE06. The band gap in HSE06 is 2.94 eV, and without phonons nothing is absorbed between the two.", "The transition across r²SCAN's least direct gap, at the zone-boundary point k = (0, 0, 0.5), is weak: its Kane energy 2|p|²/m is 0.22 eV, as a mean over polarisations. The first transition at that point whose mean Kane energy is 1 eV or more lies 1.32 eV higher.", "Some polarisation reaches 1 per μm at 3.11 eV, and at 3.32 eV all of them do, a spread of 0.21 eV. The first polarisation lies at 39° from c and the last along b, 90° apart.", "Up to 10 eV, the mean ε₂, smoothed by 0.1 eV, has a peak of 6.9 at 6.8 eV.", "Sunlight (AM1.5G) offers 2.2 mA/cm² above the band gap of 2.94 eV, of which a film 500 nm thick on a mirror, with no reflection at its front, absorbs 1.0 by direct transitions. With only the radiative loss of a perfect absorber with that gap, a film's efficiency would be 2.5%.", "Spin–orbit coupling, which is left out, narrows the band gap by an estimated 0.72 eV, and may move the onsets by as much. The Abbe number would be lower, with the edge so near to blue light. A solar cell's efficiency could be far from this one.", "The remaining notes are on the crystal's structure and ground state.", "In rougher runs, whose k-points may differ, another magnetic order lies only 0.2 meV per Cm above the one that is given, and has a gap in r²SCAN that is about 0.5 eV narrower."]}, "run_times": {"this_property": ["HSE06 single point with band energies (10 atoms, 48 k-points, bands at 5 k-points, spin-polarised): 4.5 min on 16 vCPUs (Intel Xeon).", "r²SCAN single point with independent-particle optics, 2 runs (10 atoms, 240 k-points, spin-polarised): 61 s (1 k-point for the optics, 40 empty bands) and 6.7 min (57 empty bands, k·p interpolation between the k-points) on 16 vCPUs (Intel Xeon).", "Together these used 3.2 vCPU-hours."]}}